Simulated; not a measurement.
{"formula": "RuP4", "space_group": "P-1", "property": "point defect", "of": {"defect": "As on P's site", "site": ["P", "2i", 0.1787, 0.1616, 0.7849]}, "method": {"name": "r²SCAN supercell at one k-point, searched from several starting structures in PBEsol, corrected for its size, and set against HSE06's band edges", "program": "VASP 6.6.1, with our DFT code for the band edges and the permittivity, and pydefect 0.10.1 for the correction"}, "notes": ["The remaining notes are on the crystal's structure and ground state.", "The gap in r²SCAN is typically 20 to 30% too narrow, by our tests."], "caution": "Some of these results are doubtful; see the notes after them.", "structure": {"cell": {"a": 4.732, "b": 7.17, "c": 7.548, "alpha": 111.1, "beta": 90.37, "gamma": 100.52}, "sites": [["Ru", "1a", 0, 0, 0], ["Ru", "2i", 0.0587, 0.6265, 0.3291], ["P", "2i", 0.1787, 0.1616, 0.7849], ["P", "2i", 0.2059, 0.7042, 0.8759], ["P", "2i", 0.273, 0.4272, 0.4508], ["P", "2i", 0.3409, 0.914, 0.5625], ["P", "2i", 0.3912, 0.1691, 0.2316], ["P", "2i", 0.4016, 0.6317, 0.0993]], "relaxed_in": "r²SCAN", "starting_structure": "a measured one from the Crystallography Open Database"}, "values": {"host_band_gap_eV": 1.93, "stable_charges": [0], "transition_levels": [], "formation_energy_with_fermi_level_at_valence_band_top_eV": {"0": 0.29, "-2": 5.0}, "formation_energy_with_fermi_level_in_mid_gap_eV": 0.29, "growth_for_these_energies": {"favours_the_defect": "most", "chemical_potentials_from_elements_at_0_K_eV": {"As": 0.0, "P": -0.23}, "in_equilibrium_with": ["elemental As", "solid RuP₃ from the Materials Project"]}}, "ground_state": {"method": "r²SCAN", "program": "our DFT code", "energy_above_hull_meV_per_atom": 0, "magnetic_order": "none"}, "notes_on_the_results": {"notes": ["Charges from +2 to −2 were calculated, in a supercell of 75 atoms whose images lie 10.2 Å apart. There, at one mean-value k-point, away from Γ, VASP relaxed 17 defect structures with PBEsol, and then, with r²SCAN, the best at each charge that the defect held. A relaxation stops, often at its first step in the second functional, once it is predicted to gain under 4 meV more in the first or 8 meV in the second, and that gain is counted. One that runs out of steps may have up to 50 meV left. The size correction (after Kumagai and Oba) uses a static permittivity of 17.8 to 19.6 by axis. Of three sites it is on the one that is lowest at a charge of 0, by 0.02 and 0.23 eV in PBEsol. Its other charges were started only there, and on another site its levels may differ. Of the six sites that P has, only three were calculated.", "Aligned by the mean electrostatic potential, HSE06's valence-band top lies 0.39 eV below r²SCAN's, and its conduction-band bottom 0.21 eV above r²SCAN's, whose gap is 1.32 eV with the supercell's settings. Unless it is said below, a deep level stays put while those edges move, so its depth changes by that edge's shift.", "The defect is neutral at every Fermi level, with no level in the gap. No negative state was found to be stable in the gap (though the crossing (0/−2) lies only 0.43 eV inside the conduction band).", "At a charge of 0, it has 2 P at 2.30 Å and 2 Ru at 2.46 Å, where P had 2 P at 2.21 Å and 2 Ru at 2.39 to 2.42 Å.", "At a charge of −2, where it isn't stable, the last carriers may be the band's own, which only so small a cell holds near the defect. An electron that might trap itself beside it wasn't sought. Only the nearest neighbours are listed, so longer bonds may be left out."], "on_the_method": {"known_error": "This sort of defect wasn't checked systematically, but donors' levels deeper than 0.1 eV were 0.4 eV from measured ones on average, and anion vacancies' 0.6 eV; formation energies were 0.5 eV off for Schottky and Frenkel pairs, nearly all in halides, and a like calculation of neutral oxygen vacancies was 0.8 eV off."}}, "run_times": {"this_property": ["Our DFT code, r²SCAN single point (15 atoms, 45 k-points): 9 s on 4 vCPUs (AMD EPYC).", "Our DFT code, HSE06 single point with band energies (15 atoms, 72 k-points, bands at 8 k-points): 4.9 min on 16 vCPUs (AMD EPYC).", "Our DFT code, r²SCAN single point with band energies (15 atoms, 96 k-points, bands at 4 k-points): 10 s on 16 vCPUs (Intel Xeon).", "Our DFT code, r²SCAN DFPT Γ-point phonons, permittivity and Born charges with their ground state (15 atoms, 72 k-points, 240-point k-mesh for the density and further k-points of its own for the field's response): 2.2 min on 16 vCPUs (AMD EPYC).", "pydefect, finite-size charge corrections, 13 runs: 2 to 3 s each on 4 vCPUs (AMD EPYC), summing to 29 s.", "Its runs, timed or not, include those on the perfect crystal, and any on an element, but not those behind its hull of competing phases."]}}